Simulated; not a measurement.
{"formula": "Na3GeTe3", "space_group": "P2_1/c", "property": "surface energy and band edges", "of": {"face": "(0 1 1)", "termination": "Na, with Na at 0.27 Å beneath it as cut"}, "method": {"name": "r²SCAN+rVV10 on a slab, with HSE06 for the band edges that are marked so", "program": "dft", "known_error": "In our tests on ten faces, ionisation energies were on average 0.4 eV off in HSE06 and 0.8 in r²SCAN, and up to 1.1 and 1.7 too low (MgO), and seven faces' affinities 0.3 and 0.4 eV off on average, and up to 0.9 and 1.2; the surface energy is untested."}, "notes": ["The cut isn't flat, but goes round some atoms.", "The slab is bare and stoichiometric. A learned potential (PET-OMat) chose its cut and starting positions, from which r²SCAN+rVV10 relaxed it, with its middle held. A reconstruction may have been missed.", "The values leave out spin–orbit coupling.", "The remaining notes are on the crystal's structure and ground state.", "The gap in r²SCAN+rVV10 is typically 20 to 30% too narrow, by our tests."], "caution": "Some of these results are doubtful; see the notes after them.", "values": {"surface_energy_J_per_m2": 0.3, "ionisation_energy_eV": 4.24, "electron_affinity_eV": 2.63, "ionisation_energy_hse06_eV": 4.48, "electron_affinity_hse06_eV": 2.42, "gap_at_face_eV": 1.62, "tensile_surface_stress_averaged_over_directions_N_per_m": 0.1, "outer_atoms_move_out_from_slab_middle_A": {"Na": -0.39}}, "structure": {"cell": {"a": 8.829, "b": 12.828, "c": 8.876, "beta": 119.94}, "sites": [["Na", "4e", 0.0066, 0.1539, 0.0236], ["Na", "4e", 0.232, 0.0606, 0.528], ["Na", "4e", 0.4677, 0.7284, 0.2198], ["Ge", "4e", 0.3471, 0.0096, 0.9647], ["Te", "4e", 0.1586, 0.6244, 0.2282], ["Te", "4e", 0.2501, 0.1987, 0.8641], ["Te", "4e", 0.3413, 0.529, 0.7464]], "relaxed_in": "r²SCAN+rVV10", "starting_structure": "a calculated one from the Materials Project", "slab": {"atoms": 84, "thickness_A": 19.8, "surface_cell": {"a": 8.83, "b": 15.59, "gamma": 73.6}}}, "ground_state": {"method": "r²SCAN+rVV10", "program": "dft", "energy_above_hull_meV_per_atom": 11, "magnetic_order": "none"}, "notes_on_the_results": {"notes": ["Relaxing moves Na atoms by up to 2.1 Å, so the values are of a face that has rearranged, and may no longer end as it was cut.", "The cut breaks 13.6 Na–Te (3.08 to 3.46 Å) bonds per nm², besides 1.5 Na–Ge (3.54 Å) contacts, for the two new faces together.", "The remaining notes are on the crystal's structure and ground state.", "Learned potentials relaxed some other structures of this formula and put them higher, and DFT didn't calculate them, so one may still be lower."]}, "run_times": {"this_property": ["The learned potential PET-OMat, first guess at the structure, which DFT may not use (28 atoms): 12 s on 4 vCPUs (AMD EPYC).", "The learned potential PET-OMat, screening and relaxations of candidate slabs, 3 runs (at most 128 atoms): from 2.9 min (1 face) to 9.2 min (15 faces) on 16 vCPUs, summing to 16 min.", "r²SCAN+rVV10 relaxation in a fixed cell, 8 runs (4 k-points, cell with vacuum): from 19 s (28 atoms, 5 steps) to 1.8 min (56 atoms, 9 steps) on 16 vCPUs (AMD EPYC), summing to 7.1 min.", "r²SCAN+rVV10 relaxation in a fixed cell (56 atoms, 4 k-points, cell with vacuum, 5 steps): 5 s on one H100 GPU.", "r²SCAN+rVV10 single point, 9 runs (cell with vacuum): from 15 s (56 atoms, 2 k-points) to 78 s (56 atoms, 6 k-points) on 16 vCPUs, summing to 5.6 min.", "r²SCAN+rVV10 single point, 6 runs: from 19 s (28 atoms, 18 k-points) to 1.9 min (56 atoms, 6 k-points, cell with vacuum) on 4 vCPUs, summing to 5.5 min.", "r²SCAN+rVV10 single point (56 atoms, 6 k-points, cell with vacuum): 4 s on one H100 GPU.", "r²SCAN+rVV10 single point with band energies, 6 runs: from 11 s (28 atoms, 12 k-points, bands at 1 k-point) to 2.4 min (84 atoms, 6 k-points, bands at 17 k-points, cell with vacuum) on 16 vCPUs (AMD EPYC), summing to 8.7 min.", "HSE06 single point with band energies (28 atoms, 10 k-points, bands at 5 k-points): 29 s on 32 vCPUs (AMD EPYC).", "HSE06 single point, 4 runs (cell with vacuum): from 48 s (28 atoms, 4 k-points) to 1.7 min (56 atoms, 2 k-points) on 16 vCPUs, summing to 5.0 min.", "Together these used 12 vCPU-hours and 9 s of an H100.", "These runs were for 5 cuts of its faces together."]}}